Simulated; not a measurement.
{"formula": "Ni3Ir7", "space_group": "C2/m", "property": "relaxed structure and formation energy", "method": {"name": "r²SCAN", "program": "our DFT code", "known_error": "On magnetic metals in our tests, it missed measured formation enthalpies by 0.08 eV per atom and volumes by 2% on average. Its competing phases and elements may have used any of our builds. Put on one zero, their energies agreed within 0.13 meV per atom in nine of ten, but about one magnetic run in fifty ended in another state."}, "notes": ["A learned potential took the relaxation's first steps, and DFT finished it. No distortion of lower symmetry was looked for, except any that an order of spins or orbitals brings, so the crystal may be unstable against one.", "The values with spin–orbit coupling rest on a further run, with no atom moved and the spins started along c. All the others leave it out. In our tests on six compounds, our DFT code and VASP differed by 0.01 eV per atom on average in the coupling's effect on the formation energy.", "The hull is built from a list of measured and predicted phases of these elements, in the same method. Most of those were relaxed by a learned potential and then loosely by DFT, which in a few left the potential's cell as it was.", "In our tests the cohesive energies of 22 transition metals missed by 0.4 eV per atom on average, and a compound carries its elements' errors in proportion.", "The states at the Fermi level are averaged over about 0.1 eV.", "A label such as Ni1 counts that element's sites, in the structure's order.", "The formation energy is relative to ferromagnetic fcc Ni and fcc Ir.", "Our list of phases has no other structure of this formula, so none was compared.", "r²SCAN can give a metal moments that are too large, or that the real one lacks, and can choose the wrong order."], "values": {"formation_energy_eV_per_atom": 0.057, "energy_above_hull_meV_per_atom": 70, "cohesive_energy_eV_per_atom": 6.33, "band_gap_eV": 0.0, "states_at_fermi_level_per_eV_per_atom": 0.95, "unenhanced_sommerfeld_coefficient_mJ_per_K2_per_mol_of_atoms": 2.25, "density_g_per_cm3": 18.96, "volume_Å3_per_atom": 13.32, "magnetic_order": "ferromagnetic", "kind_of_order_is_decided_in_this_method": true, "net_moment_μB_per_formula_unit": 4.87, "formation_energy_with_spin_orbit_eV_per_atom": 0.043, "band_gap_with_spin_orbit_eV": 0.0, "states_at_fermi_level_with_spin_orbit_per_eV_per_atom": 0.99, "dimensions_of_bonding": 3, "is_polar": false, "nearest_neighbours_Å": {"Ir–Ir": 2.63, "Ni–Ir": 2.63}, "neighbours": {"Ni1": "12 Ir (6 at 2.66 and 6 at 2.67 Å) [cuboctahedron]", "Ni2": "10 Ir at 2.63 to 2.70 Å and 2 Ni at 2.69 Å [cuboctahedron]", "Ir1": "4 Ni (2 at 2.63 and 2 at 2.66 Å) and 8 Ir at 2.67 Å [cuboctahedron]", "Ir2": "5 Ni at 2.63 to 2.70 Å and 7 Ir at 2.63 to 2.68 Å [cuboctahedron]", "Ir3": "5 Ni (2 at 2.63, 1 at 2.66 and 2 at 2.67 Å) and 7 Ir (3 at 2.65, 2 at 2.67 and 2 at 2.68 Å) [cuboctahedron]", "Ir4": "8 Ir at 2.63 to 2.68 Å and 4 Ni at 2.66 Å [cuboctahedron]"}, "lowest_mixture_of_other_formulas": [{"formula": "NiIr", "space_group": "I4_1/amd", "share_of_atoms": 0.6, "formation_energy_eV_per_atom": -0.021, "structure_is_from": "Alexandria"}, {"formula": "Ir", "share_of_atoms": 0.4}], "energy_above_that_mixture_meV_per_atom": 70}, "structure": {"cell": {"a": 13.558, "b": 3.766, "c": 5.328, "beta": 101.63}, "sites": [["Ni", "2a", 0, 0, 0], ["Ni", "4i", 0.1981, 0, 0.5981], ["Ir", "2c", 0, 0, 0.5], ["Ir", "4i", 0.2013, 0, 0.107], ["Ir", "4i", 0.3985, 0, 0.6988], ["Ir", "4i", 0.3995, 0, 0.1968]], "relaxed_in": "r²SCAN", "before_relaxation": {"source": "a calculated one from the Alexandria database", "space_group": "C2/m", "cell": {"a": 13.687, "b": 3.792, "c": 5.366, "beta": 101.85}, "sites": [["Ni", "2a", 0, 0, 0], ["Ni", "4i", 0.1969, 0, 0.6009], ["Ir", "2c", 0, 0, 0.5], ["Ir", "4i", 0.2022, 0, 0.1091], ["Ir", "4i", 0.3975, 0, 0.695], ["Ir", "4i", 0.4001, 0, 0.1943]]}}, "run_times": {"relaxation_and_ground_state": ["The learned potential PET-OMat, first guess at the structure, which DFT may not use (10 atoms): 7 s on 4 vCPUs (Intel Xeon).", "Our DFT code, r²SCAN single point (10 atoms, 72 k-points, spin-polarised): 11 s on 4 vCPUs (Intel Xeon 6975P-C).", "Our DFT code, r²SCAN single point (10 atoms, 756 k-points, spin-polarised): 31 s on 16 vCPUs (AMD EPYC).", "Our DFT code, r²SCAN relaxation, 2 runs (10 atoms, spin-polarised): 12 s (280 k-points, 5 steps) and 40 s (756 k-points, 4 steps) on 16 vCPUs (AMD EPYC).", "Our DFT code, r²SCAN single point, 38 runs (light settings): from 22 s (10 atoms, 360 k-points) to 4.2 min (20 atoms, 192 k-points, spin-polarised) on 4 vCPUs, summing to 52 min.", "Our DFT code, r²SCAN single point, 14 runs (spin-polarised): from 9 s (10 atoms, 384 k-points, light settings) to 79 s (20 atoms, 192 k-points, light settings) on 16 vCPUs, summing to 7.4 min.", "Our DFT code, r²SCAN relaxation, 3 runs (20 atoms, spin-polarised): from 29 s (140 k-points, 5 steps) to 63 s (378 k-points, 4 steps) on 16 vCPUs, summing to 2.5 min.", "Our DFT code, r²SCAN relaxation (20 atoms, 140 k-points, spin-polarised, 5 steps): 4 s on one H100 GPU.", "Our DFT code, r²SCAN single point with band energies (10 atoms, 756 k-points, bands at 432 k-points, spin-polarised): 1.7 min on 4 vCPUs (Intel Xeon 6975P-C).", "Our DFT code, r²SCAN single point with density of states (10 atoms, 162 k-points, 1,296-point k-mesh for the density of states, spin-polarised): 50 s on 4 vCPUs (Intel Xeon 6975P-C).", "Our DFT code, r²SCAN+SOC single point with density of states (10 atoms, 162 k-points, 1,296-point k-mesh for the density of states): 66 s on 16 vCPUs (AMD EPYC).", "Together these used 7.0 vCPU-hours and 4 s of an H100."]}}